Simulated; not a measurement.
{"formula": "Sc2HfNbO", "space_group": "P4/mmm", "property": "orbital make-up of the electronic states", "method": {"name": "r²SCAN, with Löwdin's projections of the states", "program": "our DFT code", "known_error": "In our tests on 61 crystals, our DFT code and VASP agreed within 0.05 eV on a centre and 1 point on a share nine times in ten, but another choice of orbitals often changes a share by 10 to 60% of itself, and typically moves a centre by 0.1 eV, or by 0.3 for an early metal's d and 0.7 for a metal's p."}, "notes": ["Our DFT code projects the states on free atoms' orbitals, made orthogonal by Löwdin's method, and our own script averages over energy, so counts and shares are approximate.", "A shell's centre is the mean energy of the middle 80% of its filled states, over all its element's atoms, and its marks are the means around their 10% and 90% points. Its count includes its share of the bonds, so a formally empty shell has one too.", "What a shell has below the lowest energy that is counted, as in the 2s bands of N, O and F, is left out, so its count can be short.", "Energies are from the Fermi level, and states are counted down to −12 eV. A shell may have gaps between its marks, so its centre is a mean and needn't be a level. Weight in a distant band can pull a mark far out, and the centre too.", "Densities of states are of both spins, and are converged to about 5%, except beside narrow peaks and in dips. Those at the Fermi level are averaged over about 0.1 eV, so beside a steep edge they take in its tail.", "The rest of the states lies in shells that aren't named, such as most elements' outer s, or in no orbital, as between the atoms. Most metals' empty p shells aren't projected on, so their neighbours' counts and shares take in part of that weight.", "The d shell of Sc is wide enough to take in part of the neighbours' states, so its weight in the filled states and at the Fermi level can be too high.", "These states are calculated without spin–orbit coupling, which would split Hf 5d."], "structure": {"cell": {"a": 4.359, "c": 4.541}, "sites": [["Sc", "2e", 0, 0.5, 0.5], ["Hf", "1a", 0, 0, 0], ["Nb", "1c", 0.5, 0.5, 0], ["O", "1b", 0, 0, 0.5]], "relaxed_in": "r²SCAN", "starting_structure": "a calculated one from the Alexandria database"}, "values": {"filled_shells": {"Sc 3d": {"electrons_per_atom": 1.8, "centre_eV": -1.6, "lower_mark_eV": -6.0, "upper_mark_eV": -0.3}, "Hf 5d": {"electrons_per_atom": 2.9, "centre_eV": -1.56, "lower_mark_eV": -5.4, "upper_mark_eV": -0.3}, "Nb 4d": {"electrons_per_atom": 4.5, "centre_eV": -1.02, "lower_mark_eV": -2.1, "upper_mark_eV": -0.2}, "O 2p": {"electrons_per_atom": 4.9, "centre_eV": -6.67, "lower_mark_eV": -7.5, "upper_mark_eV": -5.5}}, "states_at_the_fermi_level_per_eV_per_atom": 0.62, "mean_states_per_eV_per_atom_in_ranges_from_the_fermi_level": {"−1.5 to 0 eV": 1.05, "−0.3 to 0 eV": 1.08, "0 to 0.3 eV": 0.54, "0 to 1.5 eV": 0.65}, "shares_at_the_fermi_level_percent": {"Nb 4d": 39, "Sc 3d": 24, "Hf 5d": 14, "the rest": 22}, "states_at_the_fermi_level_per_eV_per_atom_of_its_element": {"Sc 3d": 0.37, "Hf 5d": 0.45, "Nb 4d": 1.23, "O 2p": 0.009}}, "ground_state": {"method": "r²SCAN", "program": "our DFT code", "energy_above_hull_meV_per_atom": 121, "magnetic_order": "none"}, "notes_on_the_results": {"notes": ["Within 1.5 eV of the Fermi level the density of states, per eV and atom and averaged over about 0.1 eV, is highest (1.28) at −0.25 eV. It stays above half of that from −2.03 to −0.03 eV, which reaches beyond those 1.5 eV. Within 1.5 eV of the Fermi level it is lowest (0.47) at +1.00 eV."]}, "run_times": {"this_property": ["Our DFT code, r²SCAN single point with density of states (5 atoms, 8×8×8 k-mesh, 15×15×15 k-mesh for the density of states): 28 s on 4 vCPUs (Intel Xeon)."]}}